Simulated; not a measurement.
{"formula": "AgSbF6", "space_group": "Ia-3", "property": "Seebeck coefficient against doping and temperature", "of": {"carriers": "holes"}, "method": {"name": "Boltzmann equation at a constant relaxation time, on HSE06's bands with spin–orbit coupling, as our own script fitted them to its levels and r²SCAN's", "program": "The DFT code and BoltzTraP2 26.3.1", "known_error": "In our only tests with gaps over 1 eV in r²SCAN, on three oxides and TiCoSb, whose gaps reach 2.2 eV, it fell short of all 14 measured coefficients, typically by a third."}, "notes": ["BoltzTraP2 interpolated the bands from 24 k-points that symmetry leaves distinct, and misses further points near the edges by about 2 meV.", "Each mass is that of one parabolic band with as many holes and the same conductivity or Seebeck coefficient.", "While one sign of carrier conducts, the coefficient depends on how the relaxation time changes with energy, and not on its length. The second set of values has scattering in proportion to the density of states, which in doped crystals missed measurements by more, nearly always falling short, and sometimes had the wrong sign.", "Doping only moves the Fermi level in the static crystal's bands, which is crude at 10²¹ per cm³. Phonon drag and polarons are left out, and whether the crystal can be so doped or so heated isn't calculated.", "The remaining notes are on the crystal's structure and ground state.", "r²SCAN puts Cu's and Ag's filled d levels too high, so such a compound's gap is typically 1 to 2 eV too narrow, and can close.", "With spin–orbit coupling a gap in r²SCAN is usually too narrow, so it needn't be nearer the real one than the gap without."], "caution": "Some of these results are doubtful; see the notes after them.", "structure": {"cell": {"a": 9.72}, "sites": [["Ag", "8a", 0, 0, 0], ["Sb", "8b", 0.25, 0.25, 0.25], ["F", "48e", 0.1039, 0.1361, 0.3118]], "relaxed_in": "r²SCAN", "starting_structure": "a measured one from the Crystallography Open Database"}, "values": {"net_doping_per_cm3": [1e+18, 1e+19, 1e+20, 1e+21], "seebeck_coefficient_microvolt_per_K": {"300 K": [766, 568, 371, 181], "600 K": [827, 628, 430, 231], "900 K": [854, 655, 457, 257]}, "seebeck_coefficient_with_scattering_by_density_of_states_microvolt_per_K": {"300 K": [669, 470, 275, 102], "600 K": [780, 581, 383, 191], "900 K": [826, 628, 429, 232]}, "conductivity_over_relaxation_time_1e18_per_ohm_m_s": {"300 K": [0.0023, 0.023, 0.23, 2.0], "600 K": [0.0012, 0.012, 0.12, 1.1], "900 K": [0.00081, 0.008, 0.08, 0.76]}, "fermi_level_below_the_valence_band_top_eV": {"300 K": [-0.17, -0.11, -0.05, 0.02], "600 K": [-0.41, -0.29, -0.17, -0.05], "900 K": [-0.66, -0.48, -0.3, -0.12]}, "conductivity_mass_in_electron_masses": {"300 K": [12, 12, 12, 14], "600 K": [23, 23, 24, 26], "900 K": [35, 35, 35, 37]}, "seebeck_mass_in_electron_masses": {"300 K": [8.3, 8.3, 8.3, 8.2], "600 K": [6.6, 6.6, 6.6, 6.3], "900 K": [5.4, 5.4, 5.4, 5.2]}, "highest_power_factor_over_relaxation_time_1e10_W_per_m_K2_s": {"300 K": 6.5, "600 K": 5.9, "900 K": 5.0}, "doping_at_that_power_factor_per_cm3": {"300 K": 9e+20, "600 K": 1e+21, "900 K": 1e+21}, "seebeck_coefficient_at_that_power_factor_microvolt_per_K": {"300 K": 188, "600 K": 231, "900 K": 257}, "gap_of_these_bands_eV": 3.57}, "ground_state": {"method": "r²SCAN", "program": "dft", "energy_above_hull_meV_per_atom": 0, "magnetic_order": "none"}, "notes_on_the_results": {"notes": ["The holes are so heavy that they may hop rather than move in bands, which the calculation assumes.", "The bands are r²SCAN's, corrected by a fit to HSE06's own levels at 26 k-points. Near the edges the fit misses a point that is left out of it by about 1 meV, on average.", "The bands have a gap of 3.57 eV, against a gap of 2.11 eV in r²SCAN with spin–orbit coupling.", "Within 0.3 eV of their top, the valence bands have maxima at Γ (one valley), at Γ (one valley, shared by 2 bands, 0.03 eV lower), at P (2 valleys, 0.09 eV lower), at Γ (one valley, shared by 2 bands, 0.15 eV lower) and further off at other points. Valleys with a barrier of under 15 meV between them count as one.", "The highest power factor is sought among the dopings of 10¹⁷ to 10²¹ per cm³ that give the coefficient the carriers' own sign, and leave the Fermi level within 0.5 eV of the gap. At 600 and 900 K it is still rising at one of those limits.", "The remaining notes are on the crystal's structure and ground state.", "Learned potentials relaxed some other structures of this formula and put them higher, and DFT didn't calculate them, so one may still be lower.", "The ground state's band edges weren't searched for again with spin–orbit coupling, so its gap with that may be too wide."]}, "run_times": {"this_property": ["r²SCAN+SOC single point with band energies, 4 runs (32 atoms, 3×3×3 k-mesh): from 13 s (bands at 2 k-points) to 47 s (bands at 35 k-points) on 16 vCPUs, summing to 1.7 min.", "Gaussian-process model of a hybrid's correction to the bands, 3 runs: 1 s each on 4 vCPUs (AMD EPYC), summing to 3 s.", "HSE06+SOC single point with band energies, 4 runs (32 atoms, 2×2×2 k-mesh, light settings): from 77 s (bands at 5 k-points) to 2.6 min (bands at 6 k-points) on 32 vCPUs, summing to 7.8 min.", "BoltzTraP2, band interpolation and Boltzmann transport (32 atoms, 21 bands, 24 irreducible k-points): 5 s on 4 vCPUs (AMD EPYC).", "BoltzTraP2, band interpolation and search for valleys (32 atoms, 21 bands, 24 irreducible k-points): 2 s on 4 vCPUs (AMD EPYC).", "Together these used 4.6 vCPU-hours."]}}